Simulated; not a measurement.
{"formula": "Na2Sr3NpO6", "space_group": "C2/m", "property": "magnetic ground state among collinear orders", "method": {"name": "r²SCAN+U (U = 1 eV on Np)", "program": "dft", "known_error": "Our tests don't give its error for the magnetic order of a compound of Np or Pu, and it can choose the wrong order, or give one to a crystal that really has none."}, "notes": ["The moments are spins alone, and a site's is that within a sphere whose radius is about 0.4 of its atom's shortest bond.", "The values with spin–orbit coupling rest on a further run, with no atom moved and the spins started along c. All the others leave it out. A small change in an actinide's spin doesn't show that the coupling matters little.", "The moments on neptunium are the spins alone, without the orbital moment, which opposes the spin and is usually as large or larger. The real moments on neptunium, and their order, may be quite different, or they may vanish.", "With spin–orbit coupling a gap in r²SCAN+U is usually too narrow, so it needn't be nearer the real one than the gap without."], "caution": "Some of these results are doubtful; see the notes after them.", "structure": {"cell": {"a": 6.149, "b": 10.621, "c": 6.074, "beta": 109.38}, "sites": [["Na", "4g", 0, 0.1656, 0], ["Sr", "2c", 0, 0, 0.5], ["Sr", "4h", 0, 0.3254, 0.5], ["Np", "2b", 0, 0.5, 0], ["O", "4i", 0.2823, 0, 0.2402], ["O", "8j", 0.2311, 0.3489, 0.2396]], "relaxed_in": "r²SCAN+U (U = 1 eV on Np)", "starting_structure": "a calculated one from the Alexandria database"}, "values": {"magnetic_order": "ferromagnetic", "kind_of_order_is_decided_in_this_method": false, "net_moment_μB_per_formula_unit": 3.0, "magnetisation_T": 0.19, "site_moments_μB": {"Np": 2.65}, "with_spin_orbit": {"sizes_of_spin_moments_μB": {"Np": 2.51}, "net_spin_moment_μB_per_formula_unit": 2.87}, "without_it_on_the_same_k_points": {"sizes_of_spin_moments_μB": {"Np": 2.65}, "net_spin_moment_μB_per_formula_unit": 3.0}, "list_of_orders": [{"order": "spins opposed in none of the Np–Np pairs at 6.07 Å, 2/3 at 6.14 Å and all at 7.06 Å", "energy_meV_per_magnetic_atom": -0.2}, {"order": "spins opposed in all of the Np–Np pairs at 6.07 Å, 2/3 at 6.14 Å and all at 7.06 Å", "energy_meV_per_magnetic_atom": -0.1}, {"order": "spins opposed in all of the Np–Np pairs at 6.07 Å, 2/3 at 6.14 Å and none at 7.06 Å", "energy_meV_per_magnetic_atom": -0.1}, {"order": "spins opposed in none of the Np–Np pairs at 6.07 Å, 2/3 at 6.14 Å and none at 7.06 Å", "energy_meV_per_magnetic_atom": -0.1}, {"order": "parallel spins", "energy_meV_per_magnetic_atom": 0}]}, "ground_state": {"method": "r²SCAN+U", "program": "dft", "energy_above_hull_meV_per_atom": 21}, "notes_on_the_results": {"notes": ["By their coarse meshes of k-points, the list's energies can be several meV off.", "The lowest orders that were compared lie within 1 meV per magnetic atom of each other, so in this method the crystal would order only below about 10 K, if at all, unless other pairs of spins couple more strongly.", "The magnetic order is undecided, since the lowest states are too close to rank with confidence. One of them has opposed spins and no net moment, and the values are for another.", "No state is clearly lower than this one, of those found from seven collinear starts. The list's distances and energies, per Np, are from rougher runs with fewer k-points, on the structure relaxed from parallel spins. With the full k-points, and relaxed only where that promised a gain, the best other state lies 0.1 meV per Np lower. That is so slight that parallel spins are shown by convention. The gap depends on the order: in r²SCAN+U and on the same k-points, another state, with opposed spins and no net moment, has a gap that is 0.07 eV wider. The list leaves out further states, from −0.1 up.", "The electrons with a U may settle in several states, and this is the lowest that a search found in this cell. A run that starts from free atoms' orbitals, with high parallel spins, ends instead in another insulating state. That lies 11 meV per atom above the lowest state that a search of the orbitals finds, with both on a starting guess that a learned potential had relaxed and DFT hadn't."]}}